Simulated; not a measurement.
{"formula": "InSbSe2", "space_group": "R-3m", "property": "vacancy", "of": {"defect": "Sb vacancy", "charge": 0}, "method": {"name": "r²SCAN+rVV10 supercell, relaxed in a fixed cell", "program": "dft", "known_error": "In 25 pure metals the vacancy's energy was 0.3 eV from the measured one on average and up to 1.1 eV off; no alloy or metallic compound was checked, and of magnetic compounds only two oxides, whose O vacancies were 0.3 and 0.9 eV too high."}, "notes": ["It is in a supercell of 48 atoms that repeats every 11.2 Å.", "Its cell was run without spin, so no moment was looked for. The defect shifts the Fermi level of so small a cell, so the energy can lie 0.5 eV above a lone defect's.", "The values leave out spin–orbit coupling."], "caution": "Some of these results are doubtful; see the notes after them.", "structure": {"cell": {"a": 4.182, "c": 21.112}, "sites": [["In", "3a", 0, 0, 0], ["Sb", "3b", 0, 0, 0.5], ["Se", "6c", 0, 0, 0.2445]], "relaxed_in": "r²SCAN+rVV10", "starting_structure": "a calculated one from the Alexandria database"}, "values": {"formation_energy_with_its_atom_put_in_its_element_eV": -0.19, "the_same_with_no_atom_moved_eV": 0.35, "element_as": "rhombohedral Sb (space group R-3m)", "change_of_net_moment_muB": null}, "ground_state": {"method": "r²SCAN+rVV10", "program": "dft", "energy_above_hull_meV_per_atom": 162, "magnetic_order": "none"}, "notes_on_the_results": {"notes": ["Since its energy is below zero, the perfect crystal would give up some Sb to the element.", "Relaxing moves the nearest atoms: 6 Se by 0.07 Å outwards.", "One Sb lies 7.2 Å away, about as far as the supercell reaches, yet its bond to one Se, which is 6.6 Å from the defect, goes from 2.92 to 2.78 Å. So the distortion may be that of the defect and its copies together, and a lone one's may differ. A learned potential (PET-OMat) gave DFT its first guess, and found no other low minimum by pushing the atoms around this vacancy."]}, "run_times": {"this_property": ["The learned potential PET-OMat, relaxations of a supercell with a vacancy (47 atoms, 1 defect position): 26 s on 16 vCPUs (AMD EPYC).", "r²SCAN+rVV10 relaxation in a fixed cell (47 atoms, 16 k-points, 5 steps): 38 s on 16 vCPUs (Intel Xeon).", "r²SCAN+rVV10 relaxation in a fixed cell (48 atoms, 16 k-points, 5 steps): 5 s on one H100 GPU.", "r²SCAN+rVV10 single point, 3 runs: from 10 s (4 atoms, 192 k-points) to 4.2 min (47 atoms, 16 k-points) on 4 vCPUs (Intel Xeon), summing to 5.2 min.", "r²SCAN+rVV10 single point (47 atoms, 120 k-points): 6 s on one H100 GPU.", "Together these used 38 vCPU-minutes and 11 s of an H100.", "Its runs, timed or not, include those on the perfect crystal, but not any shared ones behind its element's energy."]}}